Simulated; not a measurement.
{"property": "hyperfine couplings of a paramagnetic defect, as ESR and ENDOR would see them", "host": "β-Si₃N₄", "formula": "Si3N4", "defect": "As on a site of N", "symbol": "As_N", "charge": -1, "spin_S": "1/2", "lies_on": "site 2 of N's 2 kinds (3 Si at a mean 1.74 Å in the crystal)", "method": "Every coupling is calculated by DFT, and not measured, in the plane-wave PAW program VASP 6.6.1 (a patched build), with the tensors as in Szász, Hornos, Marsman and Gali (Phys. Rev. B 88, 075202). Each is under its method's name: the screened hybrid HSE06; DD-PBE0, an unscreened hybrid with a share of 1/ε∞ = 0.248 of exact exchange (with ε∞ from r²SCAN in our DFT code); the meta-GGA r²SCAN; or the GGA PBEsol. With less exact exchange a trapped carrier tends to spread further. The cell has 168 sites, on r²SCAN's lattice from our DFT code, with the Γ point alone, a cutoff of 400 eV and the PAW files As_GW, N and Si_GW. The starting structure and the spin came from an earlier search over sites, shapes and spins, in r²SCAN and HSE06 in our DFT code. HSE06 relaxed it at that spin, aiming at forces under 0.05 eV/Å. Each method was then made self-consistent at that one structure and spin, from HSE06's orbitals. The contact term includes VASP's perturbative term for the core's polarisation at N, which VASP finds with a GGA's potential in every method. It leaves out the frozen core's polarisation at As and Si. The calculation is scalar-relativistic, with no spin–orbit coupling, and so has no g shift and no orbital term. It has no vibrations either. Nuclear spins, moments and abundances are from EasySpin's table, after Stone (IAEA INDC(NDS)-0658 and 0650).", "lab_check": "For nuclei other than transition-metal guests' own, the method passed its check against 73 measured couplings of 45 centres: HSE06's median error in a coupling's size was 7%, with 65 within 30%. DD-PBE0's was 7%, r²SCAN's 10% and PBEsol's 19%. HSE06's median error in 16 measured quadrupole couplings' sizes was 8%, and 58 of 71 centres had the point group of their source's model. Signs weren't checked, and many of the measured values were read from abstracts or from others' tables. Another 8 measured centres have no finished calculation.", "known_error": "In tests in HSE06 on a few centres, the largest coupling of the atom with the most spin changed by up to 7% in a cell twice as large (5 centres, in SiC, AlN, Si₃N₄ and HfO₂), by up to 3% with a higher cutoff and finer grids (9 centres), and by under 1% when relaxed further (10). In the first two of those tests, weaker couplings changed by up to 11% and 6%. All of those were at the Γ point. For five more centres in smaller cells of InGaZnO₄, In₂O₃ and ZnO, three of them at a mean-value point, the higher cutoff and finer grids changed none by over 4%. In narrower gaps the spin reaches further, and the errors are larger: for Se⁺ in Si, in PBEsol, 512 sites on a mesh changed the nearest Si's coupling by about 20%, and a weaker one by over a factor of two. Each PAW file was tested on a few small radicals or free ions, against all-electron X2C in PySCF in the same functional, with the coupling's operator by our own code. Each isotope below has VASP's error in a for the worst test with s-like spin, and for the worst with pure p or d spin, whose a comes from polarisation alone, where there was such a test. Those errors are percentages of the all-electron HSE06 value, and a positive one lies on the side away from zero. With p or d spin, much of r²SCAN's and PBEsol's difference from HSE06 in a is this error in the core's treatment, so b and the atoms' spins compare the functionals more fairly. The field gradients weren't tested in that way. Quadrupole couplings of B, Zn, Ga, Ge and In may be somewhat off. Searching 47 defects again, with three times the random moves, found a state that was over 0.1 eV lower at 5 of their 154 stable charges (3%), all in oxides.", "definitions": "Couplings are for H = S·A·I, with the state's whole spin S, and include the sign of the isotope's magnetic moment. The isotropic part a is the contact term. The axial part b is half of the dipolar principal value of largest size, so an axial tensor has a + 2b along its axis and a − b across it. At g = 2, 28.0 MHz splits a line by 1 mT. Vzz is the electric field gradient's principal value of largest size, and η is |Vxx − Vyy|/|Vzz|. In the methods other than HSE06, b and Vzz are from the principal values whose axes lie nearest to HSE06's. An atom's spin is the net spin, in electrons, of all the space that is nearer to it than to any other atom, so a vacancy's is shared among its neighbours. The parts by angular momentum are those within its PAW sphere, which misses much of a diffuse orbital and can take in some of a neighbour's. Places are in Å from the defect's middle. They and the axes are in the Cartesian frame of the primitive cell below. A small v is a vacancy.", "notes": ["In the search this charge was never the lowest, at any Fermi level in the gap, so it would be seen only out of equilibrium, as after light or irradiation."], "structure_in_HSE06": {"in_words": "One As lies 0.80 Å from a 3-fold site of N, with 3 Si at 2.15 to 2.25 Å and 1 N at 2.72 Å.", "atoms_as_element_x_y_z_spin": ["As 0.00 0.00 0.00 0.01", "Si 2.10 0.49 -0.12 0.00", "Si -0.57 -1.22 -1.71 0.00", "Si -0.67 -1.28 1.73 0.33"]}, "spin_on_all_atoms_by_element": {"HSE06": {"As": 0.01, "N": 0.36, "Si": 0.63}, "DD-PBE0": {"As": 0.01, "N": 0.36, "Si": 0.63}, "r²SCAN": {"As": 0.0, "N": 0.36, "Si": 0.64}, "PBEsol": {"As": 0.01, "N": 0.37, "Si": 0.62}}, "isotopes": {"⁷⁵As": {"I": "3/2", "γ/2π_MHz/T": 7.315, "Q_barn": 0.314, "natural_abundance_percent": 100.0, "tests_on_radicals": {"with s-like spin": {"all_electron_a_in_HSE06_MHz": 1127, "VASP's_error_percent": {"HSE06": 2, "r²SCAN": -3, "PBEsol": 3}}, "with pure p spin": {"all_electron_a_in_HSE06_MHz": -25.0, "VASP's_error_percent": {"HSE06": 43, "r²SCAN": 218, "PBEsol": -30}}, "VASP's_error_in_b_in_HSE06_percent": 1}}, "²⁹Si": {"I": "1/2", "γ/2π_MHz/T": -8.465, "natural_abundance_percent": 4.6832, "tests_on_radicals": {"with s-like spin": {"all_electron_a_in_HSE06_MHz": -416, "VASP's_error_percent": {"HSE06": 1, "r²SCAN": -5, "PBEsol": 2}}, "with pure p spin": {"all_electron_a_in_HSE06_MHz": -145, "VASP's_error_percent": {"HSE06": 3, "r²SCAN": -15, "PBEsol": 8}}, "VASP's_error_in_b_in_HSE06_percent": -1}}, "¹⁴N": {"I": "1", "γ/2π_MHz/T": 3.078, "Q_barn": 0.02044, "natural_abundance_percent": 99.632, "tests_on_radicals": {"with s-like spin": {"all_electron_a_in_HSE06_MHz": 127, "VASP's_error_percent": {"HSE06": 2, "r²SCAN": 13, "PBEsol": 5}}, "with pure p spin": {"all_electron_a_in_HSE06_MHz": 26.2, "VASP's_error_percent": {"HSE06": 6, "r²SCAN": 67, "PBEsol": 22}}, "VASP's_error_in_b_in_HSE06_percent": 3}}}, "about_the_shells": "No symmetry was imposed on the runs. The approximate point group has those of the crystal's operations that keep the nearby atoms within 0.07 Å (0.2 Å in a flexible network, if its bonds match), and the main spins and their couplings within 15%, in HSE06 or on a mesh if one was run. Spins and tensors are averaged over it, since the supercell and its k-point often have less symmetry than the defect. Where they split like nuclei by more than that, the group found is too low. A shell is the nuclei of one element that lie about as far from the defect's middle and whose principal values match within about 5% of the largest, by symmetry or by chance. Its values are their mean, and its place, neighbours and axis are those of one of them. Only the defect's own atoms, those with the most spin and the most strongly coupled are given, and none that lies nearly as close to the defect's image in the next cell. The values are for one frozen structure, whose spin can be gathered on fewer atoms than ESR finds. A real centre that hops or tunnels between like distortions shows their average, and one on another of the host's sites may differ.", "approximate_point_group": "C1", "shells": [{"nucleus": "⁷⁵As", "count": 1, "role": "the defect's own", "place_Å": "0.00 0.00 0.00", "from_the_nearest_atom_with_the_most_spin_Å": 2.25, "neighbours": "3 Si at 2.15 to 2.25 Å", "spin_on_each_atom": {"HSE06": 0.005, "DD-PBE0": 0.005, "r²SCAN": 0.004, "PBEsol": 0.006}, "spin_in_its_sphere_in_HSE06": {"p": 0.002}, "isotropic_a_MHz": {"HSE06": 11.1, "DD-PBE0": 11.1, "r²SCAN": 8.19, "PBEsol": 11.3}, "axial_b_MHz": {"HSE06": 2.14, "DD-PBE0": 2.14, "r²SCAN": 1.86, "PBEsol": 2.37}, "principal_values_in_HSE06_MHz": [15.4, 9.18, 8.83], "axis_of_b_in_HSE06": "0.33 0.68 -0.65", "quadrupole_coupling_eQVzz/h_MHz": {"HSE06": 48.5, "DD-PBE0": 48.5, "r²SCAN": 46.4, "PBEsol": 42.8}, "η_in_HSE06": 0.88}, {"nucleus": "²⁹Si", "count": 1, "role": "the one with the most spin in HSE06", "place_Å": "-0.67 -1.28 1.73", "neighbours": "3 N at 1.75 to 1.77 Å, 1 As at 2.25 Å and 1 Si at 2.44 Å", "spin_on_each_atom": {"HSE06": 0.331, "DD-PBE0": 0.331, "r²SCAN": 0.329, "PBEsol": 0.302}, "spin_in_its_sphere_in_HSE06": {"s": 0.033, "p": 0.089, "d": 0.044}, "isotropic_a_MHz": {"HSE06": -299, "DD-PBE0": -300, "r²SCAN": -309, "PBEsol": -279}, "axial_b_MHz": {"HSE06": -34.7, "DD-PBE0": -34.8, "r²SCAN": -35.1, "PBEsol": -31.7}, "principal_values_in_HSE06_MHz": [-369, -265, -264], "axis_of_b_in_HSE06": "-0.45 -0.20 0.87"}, {"nucleus": "²⁹Si", "count": 1, "place_Å": "1.87 0.35 2.80", "from_the_nearest_atom_with_the_most_spin_Å": 3.2, "neighbours": "4 N at 1.71 to 1.74 Å", "spin_on_each_atom": {"HSE06": 0.034, "DD-PBE0": 0.034, "r²SCAN": 0.035, "PBEsol": 0.034}, "spin_in_its_sphere_in_HSE06": {"s": 0.012, "p": 0.019, "d": 0.002}, "isotropic_a_MHz": {"HSE06": -118, "DD-PBE0": -117, "r²SCAN": -125, "PBEsol": -122}, "axial_b_MHz": {"HSE06": -6.94, "DD-PBE0": -6.96, "r²SCAN": -6.99, "PBEsol": -6.51}, "principal_values_in_HSE06_MHz": [-131, -111, -110], "axis_of_b_in_HSE06": "0.73 0.68 -0.08"}, {"nucleus": "²⁹Si", "count": 1, "place_Å": "-2.93 -0.10 -0.15", "from_the_nearest_atom_with_the_most_spin_Å": 3.17, "neighbours": "4 N at 1.73 to 1.76 Å", "spin_on_each_atom": {"HSE06": 0.021, "DD-PBE0": 0.021, "r²SCAN": 0.022, "PBEsol": 0.024}, "spin_in_its_sphere_in_HSE06": {"s": 0.009, "p": 0.01, "d": 0.001}, "isotropic_a_MHz": {"HSE06": -81.8, "DD-PBE0": -81.2, "r²SCAN": -88.1, "PBEsol": -100}, "axial_b_MHz": {"HSE06": -3.65, "DD-PBE0": -3.65, "r²SCAN": -3.69, "PBEsol": -3.57}, "principal_values_in_HSE06_MHz": [-89.1, -78.3, -78.0], "axis_of_b_in_HSE06": "0.43 -0.18 0.88"}, {"nucleus": "¹⁴N", "count": 1, "place_Å": "0.49 -0.66 2.89", "from_the_nearest_atom_with_the_most_spin_Å": 1.76, "neighbours": "3 Si at 1.71 to 1.76 Å", "spin_on_each_atom": {"HSE06": 0.098, "DD-PBE0": 0.098, "r²SCAN": 0.098, "PBEsol": 0.092}, "spin_in_its_sphere_in_HSE06": {"s": 0.025, "p": 0.045}, "isotropic_a_MHz": {"HSE06": 81.3, "DD-PBE0": 81.5, "r²SCAN": 83.7, "PBEsol": 76.2}, "core's_part_of_a_in_HSE06_MHz": -1.93, "axial_b_MHz": {"HSE06": 3.6, "DD-PBE0": 3.62, "r²SCAN": 3.66, "PBEsol": 3.34}, "principal_values_in_HSE06_MHz": [88.5, 77.9, 77.5], "axis_of_b_in_HSE06": "0.93 0.28 0.21", "quadrupole_coupling_eQVzz/h_MHz": {"HSE06": 1.38, "DD-PBE0": 1.38, "r²SCAN": 1.34, "PBEsol": 1.35}, "η_in_HSE06": 0.98}, {"nucleus": "²⁹Si", "count": 1, "place_Å": "-2.92 -0.03 5.72", "from_the_nearest_atom_with_the_most_spin_Å": 4.75, "neighbours": "4 N at 1.70 to 1.73 Å", "spin_on_each_atom": {"HSE06": 0.018, "DD-PBE0": 0.018, "r²SCAN": 0.019, "PBEsol": 0.02}, "spin_in_its_sphere_in_HSE06": {"s": 0.007, "p": 0.009, "d": 0.001}, "isotropic_a_MHz": {"HSE06": -70.6, "DD-PBE0": -70.3, "r²SCAN": -75.6, "PBEsol": -83.4}, "axial_b_MHz": {"HSE06": -3.42, "DD-PBE0": -3.42, "r²SCAN": -3.5, "PBEsol": -3.37}, "principal_values_in_HSE06_MHz": [-77.5, -67.3, -67.1], "axis_of_b_in_HSE06": "-0.52 0.10 0.85"}, {"nucleus": "²⁹Si", "count": 1, "place_Å": "-0.53 -1.21 4.16", "from_the_nearest_atom_with_the_most_spin_Å": 2.44, "neighbours": "4 N at 1.72 to 1.80 Å and 1 Si at 2.44 Å", "spin_on_each_atom": {"HSE06": 0.177, "DD-PBE0": 0.177, "r²SCAN": 0.175, "PBEsol": 0.164}, "spin_in_its_sphere_in_HSE06": {"s": 0.005, "p": 0.04, "d": 0.034}, "isotropic_a_MHz": {"HSE06": -33.7, "DD-PBE0": -33.7, "r²SCAN": -40.6, "PBEsol": -38.9}, "axial_b_MHz": {"HSE06": -16.9, "DD-PBE0": -17.0, "r²SCAN": -17.1, "PBEsol": -16.2}, "principal_values_in_HSE06_MHz": [-67.6, -16.8, -16.7], "axis_of_b_in_HSE06": "0.43 0.25 0.87"}, {"nucleus": "¹⁴N", "count": 1, "place_Å": "-2.27 -0.62 1.36", "from_the_nearest_atom_with_the_most_spin_Å": 1.77, "neighbours": "3 Si at 1.70 to 1.77 Å", "spin_on_each_atom": {"HSE06": 0.057, "DD-PBE0": 0.057, "r²SCAN": 0.056, "PBEsol": 0.055}, "spin_in_its_sphere_in_HSE06": {"s": 0.015, "p": 0.02}, "isotropic_a_MHz": {"HSE06": 49.2, "DD-PBE0": 49.3, "r²SCAN": 50.4, "PBEsol": 49.6}, "core's_part_of_a_in_HSE06_MHz": -0.53, "axial_b_MHz": {"HSE06": 1.75, "DD-PBE0": 1.76, "r²SCAN": 1.73, "PBEsol": 1.6}, "principal_values_in_HSE06_MHz": [52.7, 47.6, 47.3], "axis_of_b_in_HSE06": "0.78 -0.35 0.52", "quadrupole_coupling_eQVzz/h_MHz": {"HSE06": -2.35, "DD-PBE0": -2.36, "r²SCAN": -2.33, "PBEsol": -2.22}, "η_in_HSE06": 0.61}], "agreement_between_methods": {"about": "Each is against HSE06. The overlap is 1 − Σ|s − s′|/Σ(|s| + |s′|) over all atoms, and is 1 where their spins are the same. The counts and the mean are over the shells above that have a principal value of 5 MHz or more in HSE06, and the mean is of the changes' sizes, in the principal value whose axis lies nearest to that of HSE06's largest. DD-PBE0 has nearly HSE06's share of exact exchange in this host, so their agreement is little test.", "DD-PBE0": {"overlap_of_the_atoms'_spins": 1.0, "shells_with_the_same_sign_of_a": "8 of 8", "same_strongest_shell": true, "mean_change_in_the_largest_principal_value_percent": 0}, "r²SCAN": {"overlap_of_the_atoms'_spins": 0.99, "shells_with_the_same_sign_of_a": "8 of 8", "same_strongest_shell": true, "mean_change_in_the_largest_principal_value_percent": 8}, "PBEsol": {"overlap_of_the_atoms'_spins": 0.95, "shells_with_the_same_sign_of_a": "8 of 8", "same_strongest_shell": true, "mean_change_in_the_largest_principal_value_percent": 8}}, "host_crystal": {"space_group": "P6_3/m", "primitive_cell_Å": ["0.0000 0.0000 -2.9061", "3.8027 -6.5865 0.0000", "-7.6055 0.0000 0.0000"], "supercell_matrix": [[0, 2, 1], [0, 1, -1], [-4, -1, 0]], "nearest_image_Å": 13.2}, "run_times": ["a rough start in PBEsol or PBEsol+U, an HSE06 relaxation, and the couplings in HSE06 and then in the three other methods, in VASP (168 atoms): 2,078 s on 16 vCPUs (Intel Xeon)."]}